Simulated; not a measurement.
{"formula": "KTlBi", "space_group": "C2/m", "property": "relaxed structure and formation energy", "method": {"name": "r²SCAN+rVV10", "program": "our DFT code"}, "notes": ["The values with spin–orbit coupling rest on a further run, with no atom moved. All the others leave it out. In our tests on six compounds, our DFT code and VASP differed by 0.01 eV per atom on average in the coupling's effect on the formation energy.", "The hull is built from a list of measured and predicted phases of these elements, in the same method. Most of those were relaxed by a learned potential and then loosely by DFT, which in a few left the potential's cell as it was.", "Without spin–orbit coupling, which lowers free atoms of Tl, Pb, Bi and Po, the cohesive energy is too high.", "The states at the Fermi level are averaged over about 0.1 eV.", "The formation energy is relative to bcc K, hcp Tl and rhombohedral Bi.", "Our list of phases has no other structure of this formula, so none was compared."], "values": {"formation_energy_eV_per_atom": -0.326, "energy_above_hull_meV_per_atom": 0, "cohesive_energy_eV_per_atom": 2.27, "band_gap_eV": 0.0, "states_at_fermi_level_per_eV_per_atom": 0.4, "unenhanced_sommerfeld_coefficient_mJ_per_K2_per_mol_of_atoms": 0.95, "density_g_per_cm3": 7.08, "volume_Å3_per_atom": 35.36, "magnetic_order": "none", "formation_energy_with_spin_orbit_eV_per_atom": -0.349, "band_gap_with_spin_orbit_eV": 0.0, "states_at_fermi_level_with_spin_orbit_per_eV_per_atom": 0.36, "dimensions_of_bonding": 3, "is_polar": false, "nearest_neighbours_Å": {"Tl–Bi": 3.16, "K–Bi": 3.6}, "neighbours": {"K": "5 Bi (1 at 3.60, 2 at 3.64 and 2 at 3.77 Å), 6 Tl at 3.63 to 4.07 Å and 2 K at 4.26 and 4.35 Å [1 more Bi at 4.37 Å]", "Tl": "3 Bi (2 at 3.16 and 1 at 3.23 Å), 1 Tl at 3.47 Å and 6 K at 3.63 to 4.07 Å", "Bi": "3 Tl (2 at 3.16 and 1 at 3.23 Å), 1 Bi at 3.24 Å and 5 K (1 at 3.60, 2 at 3.64 and 2 at 3.77 Å) [1 more K at 4.37 Å]"}, "lowest_mixture_of_other_formulas": [{"formula": "KTl2Bi", "space_group": "Fm-3m", "share_of_atoms": 0.667, "formation_energy_eV_per_atom": -0.244, "structure_is_from": "the Materials Project"}, {"formula": "KBi", "space_group": "P2_1/c", "share_of_atoms": 0.333, "formation_energy_eV_per_atom": -0.477, "structure_is_from": "the Materials Project"}], "energy_above_that_mixture_meV_per_atom": -4}, "structure": {"cell": {"a": 12.742, "b": 5.123, "c": 8.353, "beta": 128.91}, "sites": [["K", "4i", 0.0531, 0, 0.3035], ["Tl", "4i", 0.3382, 0, 0.9243], ["Bi", "4i", 0.339, 0, 0.3119]], "relaxed_in": "r²SCAN+rVV10", "before_relaxation": {"source": "a calculated one from the Alexandria database", "space_group": "C2/m", "cell": {"a": 12.987, "b": 5.302, "c": 8.707, "beta": 130.38}, "sites": [["K", "4i", 0.0563, 0, 0.3112], ["Tl", "4i", 0.3345, 0, 0.9277], ["Bi", "4i", 0.3401, 0, 0.314]]}}, "notes_on_the_results": {"notes": ["DFT reaches this structure both by itself and after a learned potential has taken the relaxation's first steps. No distortion of lower symmetry was looked for, except any that an order of spins or orbitals brings, so the crystal may be unstable against one.", "No moments survive from a start with parallel spins."], "on_the_method": {"known_error": "On compounds with a large volume per atom in our tests, it missed measured formation enthalpies by 0.06 eV per atom and volumes by 1.7% on average. Its competing phases and elements may have used any of our builds. Put on one zero, their energies agreed within 0.13 meV per atom in nine of ten, but about one magnetic run in fifty ended in another state."}}, "run_times": {"relaxation_and_ground_state": ["The learned potential PET-MAD, first guess at the structure, which DFT may not use (6 atoms): 5 s on 4 vCPUs (AMD EPYC).", "Our DFT code, r²SCAN+rVV10 single point, 3 runs (6 atoms): from 17 s (180 k-points, light settings) to 21 s (45 k-points, spin-polarised) on 4 vCPUs (Intel Xeon), summing to 58 s.", "Our DFT code, r²SCAN+rVV10 single point (6 atoms, 180 k-points, spin-polarised, light settings): 6 s on 16 vCPUs (Intel Xeon).", "Our DFT code, r²SCAN+rVV10 relaxation, 4 runs (6 atoms): from 14 s (72 k-points, 5 steps) to 27 s (180 k-points, 8 steps) on 16 vCPUs (Intel Xeon), summing to 85 s.", "Our DFT code, r²SCAN+rVV10 single point with band energies (6 atoms, 240 k-points, bands at 324 k-points): 16 s on 16 vCPUs (Intel Xeon).", "Our DFT code, r²SCAN+rVV10 single point with density of states (6 atoms, 108 k-points, 864-point k-mesh for the density of states): 7 s on 16 vCPUs (Intel Xeon).", "Our DFT code, r²SCAN+rVV10+SOC single point with density of states (6 atoms, 108 k-points, 864-point k-mesh for the density of states): 26 s on 16 vCPUs (Intel Xeon).", "Together these used 42 vCPU-minutes."]}}